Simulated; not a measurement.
{"formula": "CaNi2SiAs", "space_group": "I4mm", "property": "optical response and colour of a metal", "method": {"name": "r²SCAN", "program": "dft", "known_error": "In our tests on 21 metals, its reflectance near 633 nm missed the measured one by 4 percentage points in the median, but by 19 to 28 in copper, TiN and AuAl₂, and in an earlier test by 38 in VN."}, "notes": ["The spectrum is that of independent particles, without local fields or spin–orbit coupling. The free electrons' damping isn't calculated, but taken as 0.1 eV. The transitions between bands are smeared by 0.1 eV, and their lifetimes, which would smooth peaks and dips, are left out.", "A reflectance is a flat surface's at normal incidence, and the colour is that of its mirror reflection in daylight. They and ε are means over polarisations. The film is free-standing and has that mean ε, and the sunlight is AM1.5G. The sphere is far smaller than the wavelength, and a value for a range is a mean over photon energy. The dip is the lowest clear local minimum from 390 to 750 nm, and its place is only rough.", "The lowest plasmon is taken as the first energy at which ε₁ rises through zero with an ε₂ under 2, or under 5 if that zero is sharp. The strongest peak of energy loss can lie far higher."], "values": {"unscreened_plasma_energy_of_free_electrons_eV": 4.44, "least_unscreened_plasma_energy_over_polarisations_eV": 4.18, "polarisation_of_plasmon_and_onset": "along c", "lowest_plasmon_eV": 1.97, "interband_onset_eV": null, "width_of_clear_window_above_plasmon_eV": 0.0, "reflectance_percent": {"450 nm": 41, "550 nm": 36, "633 nm": 37, "650 nm": 40}, "permittivity_at_633_nm": {"ε1": 0.96, "ε2": 8.4}, "dip_in_reflectance": {"wavelength_nm": 600, "reflectance_percent": 34}, "interband_ε2": {"0.5 eV": 54, "0.75 eV": 32, "1 eV": 18, "1.25 eV": 15, "1.5 eV": 12, "2 eV": 8.1, "3 eV": 11, "5 eV": 6.7}, "colour_CIELAB": {"L*": 67, "a*": 1, "b*": -5, "C*": 6}, "sunlight_absorbed_by_an_opaque_piece_percent": 47, "daylight_through_a_10_nm_film_percent": 42, "width_of_hyperbolic_range_eV": 0.0, "absorption_of_a_small_sphere_in_water_um2_per_um3": {"400 to 700 nm": 19, "700 to 1350 nm": 9.3}, "mean_interband_ε2_from_800_to_2500_nm": 24}, "structure": {"cell": {"a": 3.992, "c": 9.776}, "sites": [["Ca", "2a", 0, 0, 0], ["Ni", "4b", 0, 0.5, 0.246], ["Si", "2a", 0, 0, 0.6335], ["As", "2a", 0, 0, 0.3761]], "relaxed_in": "r²SCAN", "starting_structure": "a calculated one from the Open Quantum Materials Database"}, "ground_state": {"method": "r²SCAN", "program": "dft", "energy_above_hull_meV_per_atom": 118, "magnetic_order": "none"}, "notes_on_the_results": {"notes": ["The free electrons' plasma energy is 4.44 eV (4.2 across c and 4.9 along c). The plasmon is given for light polarised along c, where the crystal conducts best. With the transitions between bands, the lowest plasmon lies at 1.97 eV, where that polarisation's ε₁ rises through zero and ε₂, with the free electrons' part, is 4.7. With such a loss a zero counts only if its width is under a fifth of its energy, and this one's width is 0.36 eV. By axis, the lowest plasmons are: none under 8 eV (a zero at 1.80 eV is too damped) across c and 1.97 eV along c.", "Up to 8 eV, the mean ε₂ of the transitions between bands has a local peak of 12 at 2.8 eV. For light polarised along c, the ε₂ of the transitions between bands is already over 1 at 0.3 eV, the lowest energy that is looked at, so no onset is given. It is over 1 at the plasmon, so no clear window, in which it would stay under 1, opens there.", "At 633 nm, by axis, ε is 1.6 + 10i across c and −0.24 + 4.7i along c. Depending on the polarisation, it reflects 40% across c and 31% along c, a contrast of 9 points.", "Between 0.5 and 5 eV, a small sphere of it in water absorbs with its most prominent peak at 1.85 eV, where its cross-section for each volume is 24 μm² per μm³ and ε is −2.9 + 4.9i for the polarisation that absorbs most. By 5 eV that cross-section has risen further, to 48. The sphere's plasmon needs ε₁ near −3.5 and a small ε₂.", "From 6.46 eV to 7.44 eV, ε₁ is negative for one polarisation and positive for another, and that is the widest of several such stretches. But to count as hyperbolic it has to be larger in size than ε₂ in both, and no such range is 0.05 eV wide. Within that stretch it comes nearest at 7.09 eV, where ε is 1.8 + 6.4i across c and −2.3 + 7.9i along c."]}, "run_times": {"this_property": ["r²SCAN single point with independent-particle optics (5 atoms, 864 k-points, 74 bands, k·p interpolation between the k-points): 53 s on 4 vCPUs (AMD EPYC)."]}}